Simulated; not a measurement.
{"formula": "PdCrO4", "space_group": "Cmmm", "property": "infrared spectrum", "method": {"name": "r²SCAN+U (U = 1 eV on Cr), from the harmonic vibrations at Γ and the Born charges, with those charges from Berry phases, and with the electronic permittivity in HSE06", "program": "dft", "known_error": "In our tests of r²SCAN on 200 measured infrared and Raman lines of 41 crystals, half of the frequencies were within 1.6% and nine in ten within 7%, soft ones worst, but no intensity was compared with a measurement; none of those tests was on a magnet or was in r²SCAN+U."}, "notes": ["By symmetry, the optical modes are 2Ag + 2B1g + B2g + B3g, seen in Raman spectra alone; and 3B1u + 3B2u + 3B3u, seen in infrared spectra alone.", "Only a few kinds of bond are examined in naming a mode's motion, so it may also stretch others.", "The lines are at their harmonic, transverse frequencies. Stability away from Γ wasn't calculated. Intensities are areas, averaged over directions and for a mole of the formula as it's written. A relative one has the largest as 100, and is null where symmetry forbids the line. Brackets give the direction of the field that is absorbed. Only the main shares of the kinetic energy are given.", "The remaining notes are on the crystal's structure and ground state.", "r²SCAN can choose the wrong magnetic order, or give one to a crystal that really has none."], "caution": "Some of these results are doubtful; see the notes after them.", "values": {"infrared_active_lines": 9, "strongest_line_cm-1": 687, "its_intensity_km_per_mol": 1913, "total_intensity_km_per_mol": 7618, "highest_polar_longitudinal_frequency_cm-1": 819, "lines": [{"frequency_cm-1": 120, "symmetry": "B1g", "relative_intensity": null, "raman_active": true, "kinetic_energy": "O 100%"}, {"frequency_cm-1": 204, "symmetry": "B1u (∥ c)", "relative_intensity": 4, "raman_active": false, "kinetic_energy": "Cr 62%, Pd 34%"}, {"frequency_cm-1": 316, "symmetry": "B2g", "relative_intensity": null, "raman_active": true, "kinetic_energy": "O 100%", "motion": "stretches Cr–O"}, {"frequency_cm-1": 319, "symmetry": "B2u (∥ b)", "relative_intensity": 86, "raman_active": false, "kinetic_energy": "Cr 76%, Pd 16%", "motion": "stretches Cr–O"}, {"frequency_cm-1": 327, "symmetry": "B2u (∥ b)", "relative_intensity": 11, "raman_active": false, "kinetic_energy": "O 76%, Pd 24%"}, {"frequency_cm-1": 329, "symmetry": "B3u (∥ a)", "relative_intensity": 0, "raman_active": false, "kinetic_energy": "O 67%, Cr 33%"}, {"frequency_cm-1": 368, "symmetry": "B3u (∥ a)", "relative_intensity": 2, "raman_active": false, "kinetic_energy": "Pd 47%, Cr 30%, O 23%"}, {"frequency_cm-1": 384, "symmetry": "B1g", "relative_intensity": null, "raman_active": true, "kinetic_energy": "O 100%"}, {"frequency_cm-1": 540, "symmetry": "B1u (∥ c)", "relative_intensity": 76, "raman_active": false, "kinetic_energy": "O 80%", "motion": "stretches Cr–O"}, {"frequency_cm-1": 577, "symmetry": "B3g", "relative_intensity": null, "raman_active": true, "kinetic_energy": "O 100%", "motion": "stretches Pd–O"}, {"frequency_cm-1": 611, "symmetry": "B3u (∥ a)", "relative_intensity": 99, "raman_active": false, "kinetic_energy": "O 81%", "motion": "stretches Pd–O and Cr–O"}, {"frequency_cm-1": 671, "symmetry": "B1u (∥ c)", "relative_intensity": 19, "raman_active": false, "kinetic_energy": "O 86%", "motion": "stretches Pd–O"}, {"frequency_cm-1": 684, "symmetry": "Ag", "relative_intensity": null, "raman_active": true, "kinetic_energy": "O 100%", "motion": "stretches Pd–O and Cr–O"}, {"frequency_cm-1": 687, "symmetry": "B2u (∥ b)", "relative_intensity": 100, "raman_active": false, "kinetic_energy": "O 87%", "motion": "stretches Pd–O and Cr–O"}, {"frequency_cm-1": 736, "symmetry": "Ag", "relative_intensity": null, "raman_active": true, "kinetic_energy": "O 100%", "motion": "stretches Pd–O and Cr–O"}]}, "structure": {"cell": {"a": 6.341, "b": 6.268, "c": 3.009}, "sites": [["Pd", "2a", 0, 0, 0], ["Cr", "2c", 0.5, 0, 0.5], ["O", "4g", 0.3127, 0, 0], ["O", "4j", 0, 0.2046, 0.5]], "relaxed_in": "r²SCAN", "starting_structure": "a calculated one, made by putting other elements into a structure from the Materials Project or the Crystallography Open Database and relaxing it with the learned potential PET-OMat"}, "ground_state": {"method": "r²SCAN", "program": "dft", "energy_above_hull_meV_per_atom": 37, "magnetic_order": "antiferromagnetic"}, "notes_on_the_results": {"notes": ["In r²SCAN the gap is under 0.3 eV, so the crystal was relaxed again in r²SCAN+U, with a U of 1 eV on Cr. These results are for that crystal, and the structure that is given is the one from which it began. The new cell is 0.2% larger, and its gap on the k-mesh is 0.36 eV. In our tests HSE06's electronic permittivity was 5% below the measured one in MnO, and 7 to 25% below PBEsol+U's in four oxides.", "The second strongest line, at 611 cm⁻¹, is 99% as strong as the strongest, so a small error could make them change places.", "The Born charges, as means over directions and each element's atoms, are 3.38 for Pd, 5.82 for Cr and −2.30 for O. A line's dipole needn't follow from the mean Born charges, since their principal values run from 2.07 to 4.41 for Pd, from 3.45 to 8.78 for Cr and from −4.14 to −0.39 for O.", "The remaining notes are on the crystal's structure and ground state.", "Another structure of this formula, one built by analogy with a form of NiCrO₄, in space group Cmcm, lies 15 meV per atom below the crystal.", "Without a U, the gap in r²SCAN of a compound with moments on an open d shell can be several times too narrow."]}, "run_times": {"this_property": ["r²SCAN+U single point, 12 runs (12 atoms, spin-polarised): from 10 s (36 k-points, light settings) to 34 s (288 k-points) on 4 vCPUs (Intel Xeon), summing to 3.7 min.", "r²SCAN+U search for the lowest filling of the orbitals, 2 runs (12 atoms, 32 k-points, spin-polarised, light settings): 12 to 26 s each on 4 vCPUs (Intel Xeon).", "r²SCAN+U relaxation (12 atoms, 150 k-points, spin-polarised, 5 steps): 10 s on 16 vCPUs (Intel Xeon).", "r²SCAN+U single point with band energies, 2 runs (12 atoms, 300 k-points, spin-polarised): 14 s (bands at 15 k-points) and 17 s (bands at 154 k-points) on 16 vCPUs (Intel Xeon).", "r²SCAN+U finite-difference Γ-point phonons with their ground state (12 atoms, 300 k-points, spin-polarised): 5.7 min on 16 vCPUs (Intel Xeon).", "r²SCAN+U single point with Berry-phase polarisation, 11 runs (12 atoms, 486 k-points, spin-polarised): 10 to 75 s each on 16 vCPUs (Intel Xeon), summing to 7.1 min.", "HSE06 single point (12 atoms, 72 k-points, spin-polarised): 19 min on 16 vCPUs (Intel Xeon).", "HSE06 DFPT permittivity and Born charges with their ground state (12 atoms, 72 k-points, further k-points of its own for the field's response, spin-polarised): 10 min on 32 vCPUs (Intel Xeon).", "Together these used 14 vCPU-hours."]}}